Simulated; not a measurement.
{"material": "amorphous SiO₂/largely crystalline HfO₂ with an oxide layer of 50% Ce and 50% Gd", "family": "dipole layers between amorphous silica and largely crystalline hafnia", "design": {"dopant": "Ce", "codopant": "Gd", "share": 50}, "added_cations_1e14_per_cm2": {"Ce": 3.63, "Gd": 3.63}, "method": "Learned potentials made this structure. NEP89 quenched the two films, and PET-MAD relaxed them, and then, with every mass set to 25 u, melted the middle of the stack at 5000 K, held it at 3200 K for 4.5 ps, cooled it to 1400 K in 9 ps and then to 100 K, and relaxed it. r²SCAN in VASP at 420 eV (PAW, Γ point, dipole correction) then relaxed it for up to 12 steps, towards 0.12 eV/Å. Atoms tagged 0 stayed where the potentials put them, and those tagged 2 moved as one body. A threshold shift is the vacuum step of a blank, which is the same stack with a layer of HfO₂, less this stack's. The learned potential is poor for open 4f shells, so it melted Y in place of Gd, and only the DFT relaxation tells the two apart. There Gd is trivalent, with its 4f electrons held in the core, so their levels are left out of the gap. Our DFT code has no PAW file of Eu, Gd or Yb with 4f in the core, so VASP calculated these cells. The undoped ones are our DFT code's.", "check_against_measurements": "This method missed its check: for six elements, differences between mean shifts were 0.32 V off, where 0.25 was allowed and predicting no change gives 0.44. That supports a large change's direction, and not its size. The other quantities are unchecked. No measured shift was compared for Ce. Measured with Gd alone, in other stacks: about −0.35 V from a cap of unknown dose, though +0.11 V without the gate's silicon overlayer (Caraveo-Frescas et al., Applied Physics Letters, 2012).", "limits": "There is no silicon channel, gate metal or fixed charge, and the layer was put at the interface by hand. The potentials have no explicit long-range electrostatics. PET-MAD's energies favour large dipoles more than r²SCAN's do, so it probably exaggerates differences between layers. The slab's free faces can set its gap. The melt's height is fixed by an assumed volume for each oxide, which the added thickness mostly repeats.", "note": "This is one small glass. Its step scatters from glass to glass by 0.6 to 1.2 V, depending on the layer, so only the mean of many is a prediction. A state's shares are of its weight inside VASP's PAW spheres, and another division would give other shares.", "zero_of_the_shifts": "The blank only adds HfO₂ to HfO₂, which should shift nothing, yet its vacuum step lies 0.26 ± 0.05 V from that of the stack with no layer, for an unknown cause. So the zero of these shifts is unsure by about that much, and those from the blank were mostly more negative than the measured ones.", "threshold_shift_of_all_cells_V": {"mean": -0.372, "standard_error": 0.061, "cells": 125, "mean_from_the_stack_with_no_layer": -0.116}, "r2SCAN": {"vacuum_step_hafnia_less_silica_eV": -0.387, "slab_gap_eV": 1.366, "highest_filled_state_shares": {"Si": 0.01, "O": 0.93, "Hf": 0.02, "Ce": 0.02, "Gd": 0.02}, "lowest_empty_state_shares": {"Si": 0.0, "O": 0.01, "Hf": 0.0, "Ce": 0.99, "Gd": 0.0}, "threshold_shift_V": -1.141, "largest_force_left_eV_per_angstrom": 0.064, "dopants": {"Ce": {"effective_coordination_number": 4.52, "oxygen_bond_angstrom": 2.215, "share_of_its_oxygens_on_Si": 0.32, "share_of_its_oxygens_on_Hf": 0.68}, "Gd": {"effective_coordination_number": 5.59, "oxygen_bond_angstrom": 2.289, "share_of_its_oxygens_on_Si": 0.29, "share_of_its_oxygens_on_Hf": 0.71}}, "Si_O_Si_bridges": 43, "oxygens_on_one_Si": 10, "O_O_bonds": 0}, "structure_from_the_learned_potentials": {"cell_angstrom": [10.5, 10.5, 29.0], "elements": "Si O O O O O O O O O Si O Si O O Si Si Si O O O O Si O O O O O Si O O Si O O O Si Si O O O O O O O O Si O Si O O Si Si Si O Si Si Si Si O O Si O O Si O O O Si O O Si O O O Hf Hf Hf O O Hf Hf O O O O Hf O O O Hf O O Hf O O O Hf O O Hf Hf Hf O Hf O O O O Hf O Hf O O O Hf Hf O O O O Hf O Hf O Hf O O O O Hf O O O O O O O Hf O O O O Hf Hf O O Ce O Gd O Gd Ce O O O O O O Ce O O O Gd O Ce Gd", "tags": "1011111110001011000010010010010011111100010010001011111110001100110001112112111111112222111212121212212112212222211121222121221212221121112112221111111111111111111111", "positions_angstrom": [[7.541, 5.34, 10.744], [1.604, 3.578, 8.42], [8.801, 1.67, 9.568], [9.516, 1.918, 12.233], [7.722, 6.144, 12.153], [7.971, 9.762, 9.687], [5.368, 10.122, 10.366], [8.2, 6.386, 9.623], [2.751, 10.396, 9.855], [5.848, 6.997, 8.782], [1.526, 3.075, 6.887], [8.261, 9.441, 5.155], [9.157, 2.642, 10.826], [1.726, 1.472, 6.821], [9.655, 8.003, 12.025], [0.541, 8.504, 11.358], [8.939, 3.014, 5.802], [4.393, 4.19, 6.829], [9.164, 0.213, 7.278], [5.529, 4.785, 5.77], [0.788, 1.218, 9.158], [5.599, 0.946, 5.984], [9.341, 0.075, 5.661], [2.386, 9.381, 15.856], [7.541, 5.536, 7.34], [2.897, 3.779, 6.223], [6.546, 8.633, 16.062], [0.413, 10.182, 5.399], [8.28, 0.438, 8.599], [3.624, 5.759, 10.432], [4.138, 5.215, 8.061], [7.196, 8.347, 5.788], [0.024, 3.463, 10.417], [8.001, 8.033, 14.052], [1.334, 7.186, 10.735], [6.143, 0.971, 13.291], [1.282, 10.188, 9.128], [6.043, 2.932, 16.495], [1.435, 9.415, 7.639], [3.192, 10.084, 5.751], [8.231, 4.339, 5.098], [7.009, 0.73, 11.881], [5.116, 2.912, 7.524], [6.744, 0.899, 8.314], [7.024, 8.579, 11.714], [7.1, 5.345, 5.78], [7.702, 2.66, 6.825], [7.386, 6.855, 8.284], [9.122, 4.184, 17.934], [7.171, 6.848, 5.1], [1.257, 2.67, 9.728], [4.9, 5.768, 9.382], [7.724, 9.288, 15.072], [8.125, 3.869, 10.954], [4.145, 9.624, 9.505], [8.13, 7.686, 12.478], [6.879, 9.958, 10.901], [1.708, 10.411, 6.383], [7.702, 8.119, 7.317], [9.097, 1.572, 5.01], [5.643, 7.254, 15.834], [3.379, 3.107, 13.157], [4.488, 10.1, 7.98], [6.295, 1.896, 7.122], [0.229, 9.351, 9.988], [6.421, 5.793, 15.902], [5.653, 8.899, 5.805], [4.717, 10.113, 6.371], [10.487, 3.394, 6.312], [2.308, 2.528, 10.936], [2.929, 7.105, 11.063], [2.895, 6.745, 12.647], [4.67, 5.988, 23.99], [3.741, 2.233, 19.869], [5.226, 5.964, 18.643], [6.109, 9.492, 22.463], [2.262, 0.971, 16.298], [6.388, 5.932, 20.395], [1.196, 7.765, 18.237], [7.777, 0.741, 19.837], [2.292, 7.842, 19.905], [9.067, 9.736, 15.844], [6.639, 4.398, 18.405], [6.453, 7.607, 18.473], [2.228, 5.99, 23.939], [0.858, 2.491, 22.458], [9.92, 9.49, 23.99], [4.994, 0.741, 22.172], [3.692, 6.36, 19.789], [5.197, 2.452, 18.419], [8.974, 2.548, 20.043], [10.243, 7.741, 22.175], [2.512, 0.648, 19.806], [4.995, 7.74, 22.177], [1.098, 6.043, 20.217], [10.244, 4.241, 22.174], [7.557, 4.187, 16.531], [2.228, 2.491, 23.931], [8.983, 5.943, 19.952], [8.774, 4.239, 23.567], [6.111, 2.49, 22.468], [7.887, 4.249, 19.95], [9.92, 5.99, 23.99], [7.832, 7.699, 19.865], [3.583, 9.389, 19.549], [4.994, 4.239, 22.176], [2.27, 0.738, 21.976], [8.893, 9.442, 19.787], [0.859, 5.991, 22.464], [2.228, 9.494, 23.937], [3.522, 4.238, 23.564], [7.479, 2.493, 23.946], [7.522, 4.236, 21.983], [1.522, 9.353, 12.301], [0.012, 6.037, 18.368], [1.445, 4.194, 15.939], [7.522, 0.746, 21.983], [1.298, 0.712, 18.139], [7.521, 7.74, 21.982], [4.669, 9.49, 23.987], [3.522, 0.739, 23.562], [9.1, 7.519, 18.026], [6.108, 5.989, 22.466], [6.395, 2.526, 20.257], [3.523, 7.739, 23.565], [7.479, 9.494, 23.937], [6.425, 9.53, 20.317], [2.272, 4.242, 21.977], [8.636, 3.269, 15.173], [8.773, 7.74, 23.566], [9.922, 2.489, 23.987], [10.243, 0.74, 22.172], [0.705, 6.013, 16.341], [4.162, 4.266, 18.201], [4.669, 2.488, 23.99], [3.923, 0.85, 17.633], [0.478, 2.313, 16.399], [10.411, 2.461, 18.53], [7.479, 5.991, 23.939], [1.143, 9.54, 20.371], [4.737, 7.445, 14.527], [2.271, 7.74, 21.981], [0.859, 9.49, 22.462], [8.774, 0.74, 23.566], [4.47, 7.237, 17.021], [6.019, 4.987, 10.257], [2.661, 7.477, 15.105], [9.156, 0.894, 18.197], [2.691, 0.79, 12.488], [6.49, 0.812, 18.319], [5.31, 9.508, 18.22], [10.076, 9.428, 17.894], [7.116, 0.115, 14.359], [1.18, 4.179, 18.14], [2.921, 5.226, 14.908], [3.773, 8.164, 10.129], [4.647, 0.354, 13.173], [6.092, 2.506, 13.704], [2.126, 4.433, 12.528], [1.448, 1.013, 14.332], [0.701, 3.847, 14.044], [1.121, 2.359, 20.213], [4.71, 3.651, 14.874], [3.043, 2.789, 15.979], [9.882, 1.85, 14.364], [2.634, 4.225, 19.794]]}, "structure_after_r2SCAN": {"cell_angstrom": [10.5, 10.5, 29.0], "elements": "Si O O O O O O O O O Si O Si O O Si Si Si O O O O Si O O O O O Si O O Si O O O Si Si O O O O O O O O Si O Si O O Si Si Si O Si Si Si Si O O Si O O Si O O O Si O O Si O O O Hf Hf Hf O O Hf Hf O O O O Hf O O O Hf O O Hf O O O Hf O O Hf Hf Hf O Hf O O O O Hf O Hf O O O Hf Hf O O O O Hf O Hf O Hf O O O O Hf O O O O O O O Hf O O O O Hf Hf O O Ce O Gd O Gd Ce O O O O O O Ce O O O Gd O Ce Gd", "tags": "1011111110001011000010010010010011111100010010001011111110001100110001112112111111112222111212121212212112212222211121222121221212221121112112221111111111111111111111", "positions_angstrom": [[7.592, 5.267, 10.706], [1.604, 3.578, 8.42], [8.845, 1.63, 9.552], [9.62, 1.806, 12.184], [7.798, 6.04, 12.13], [7.948, 9.692, 9.601], [5.355, 10.062, 10.417], [8.213, 6.356, 9.605], [2.78, 10.37, 9.845], [5.848, 6.997, 8.782], [1.526, 3.075, 6.887], [8.261, 9.441, 5.155], [9.219, 2.578, 10.822], [1.726, 1.472, 6.821], [9.699, 7.944, 11.873], [0.597, 8.468, 11.277], [8.939, 3.014, 5.802], [4.393, 4.19, 6.829], [9.164, 0.213, 7.278], [5.529, 4.785, 5.77], [0.83, 1.21, 9.169], [5.599, 0.946, 5.984], [9.341, 0.075, 5.661], [2.763, 9.294, 15.702], [7.541, 5.536, 7.34], [2.897, 3.779, 6.223], [6.862, 8.597, 15.903], [0.413, 10.182, 5.399], [8.28, 0.438, 8.599], [3.682, 5.736, 10.455], [4.138, 5.215, 8.061], [7.196, 8.347, 5.788], [0.078, 3.42, 10.436], [8.231, 7.967, 13.946], [1.384, 7.138, 10.665], [6.464, 0.915, 13.261], [1.302, 10.179, 9.122], [6.554, 2.874, 16.261], [1.435, 9.415, 7.639], [3.192, 10.084, 5.751], [8.231, 4.339, 5.098], [7.171, 0.606, 11.793], [5.116, 2.912, 7.524], [6.744, 0.899, 8.314], [7.049, 8.448, 11.645], [7.1, 5.345, 5.78], [7.702, 2.66, 6.825], [7.386, 6.855, 8.284], [9.606, 4.077, 17.717], [7.171, 6.848, 5.1], [1.308, 2.659, 9.727], [4.93, 5.748, 9.374], [8.079, 9.239, 14.964], [8.161, 3.791, 10.897], [4.165, 9.594, 9.48], [8.211, 7.596, 12.382], [6.91, 9.842, 10.854], [1.708, 10.411, 6.383], [7.702, 8.119, 7.317], [9.097, 1.572, 5.01], [6.031, 7.169, 15.623], [3.816, 3.023, 12.937], [4.488, 10.1, 7.98], [6.295, 1.896, 7.122], [0.235, 9.321, 9.93], [6.851, 5.731, 15.704], [5.653, 8.899, 5.805], [4.717, 10.113, 6.371], [10.487, 3.394, 6.312], [2.444, 2.527, 10.854], [2.965, 7.111, 11.026], [2.997, 6.836, 12.615], [5.124, 5.88, 23.736], [4.203, 2.047, 19.509], [5.711, 5.855, 18.402], [6.563, 9.384, 22.209], [2.773, 0.86, 16.087], [6.85, 5.823, 20.152], [1.692, 7.626, 17.99], [8.25, 0.635, 19.607], [2.772, 7.724, 19.665], [9.467, 9.624, 15.681], [7.132, 4.328, 18.169], [6.939, 7.475, 18.224], [2.682, 5.882, 23.684], [1.312, 2.383, 22.204], [10.374, 9.382, 23.735], [5.448, 0.633, 21.918], [4.163, 6.268, 19.521], [5.696, 2.325, 18.13], [9.432, 2.444, 19.811], [10.697, 7.633, 21.921], [2.919, 0.535, 19.638], [5.449, 7.632, 21.922], [1.557, 5.95, 19.978], [10.698, 4.133, 21.92], [8.028, 4.152, 16.329], [2.682, 2.383, 23.677], [9.445, 5.825, 19.724], [9.228, 4.131, 23.312], [6.565, 2.382, 22.214], [8.346, 4.135, 19.725], [10.374, 5.882, 23.735], [8.295, 7.577, 19.627], [3.991, 9.321, 19.294], [5.448, 4.131, 21.921], [2.724, 0.63, 21.722], [9.334, 9.33, 19.552], [1.313, 5.883, 22.209], [2.682, 9.386, 23.682], [3.976, 4.13, 23.31], [7.933, 2.385, 23.691], [7.976, 4.128, 21.728], [1.605, 9.329, 12.173], [0.471, 5.927, 18.172], [1.827, 4.042, 15.743], [7.976, 0.638, 21.728], [1.821, 0.625, 17.909], [7.975, 7.632, 21.728], [5.123, 9.382, 23.733], [3.976, 0.631, 23.307], [9.592, 7.408, 17.827], [6.562, 5.881, 22.211], [6.852, 2.435, 20.0], [3.977, 7.631, 23.311], [7.933, 9.386, 23.682], [6.883, 9.427, 20.066], [2.726, 4.134, 21.723], [9.125, 3.251, 14.997], [9.227, 7.632, 23.311], [10.376, 2.381, 23.732], [10.697, 0.632, 21.917], [1.156, 5.907, 16.116], [4.678, 4.156, 17.928], [5.123, 2.38, 23.736], [4.508, 0.766, 17.183], [0.9, 2.183, 16.216], [10.865, 2.36, 18.317], [7.933, 5.883, 23.684], [1.563, 9.408, 20.106], [5.109, 7.297, 14.324], [2.725, 7.632, 21.727], [1.313, 9.382, 22.208], [9.228, 0.632, 23.312], [4.875, 7.111, 16.82], [6.056, 4.946, 10.224], [2.999, 7.335, 15.013], [9.661, 0.777, 18.004], [3.047, 0.707, 12.346], [7.0, 0.719, 18.074], [5.763, 9.412, 17.987], [10.601, 9.316, 17.73], [7.53, 0.102, 14.27], [1.633, 4.074, 17.907], [3.242, 5.103, 14.64], [3.782, 8.111, 10.014], [4.955, 0.31, 13.305], [6.512, 2.479, 13.527], [2.483, 4.355, 12.428], [1.851, 0.924, 14.161], [1.082, 3.666, 13.872], [1.577, 2.247, 19.989], [5.141, 3.656, 14.692], [3.439, 2.736, 15.751], [10.229, 1.676, 14.262], [3.131, 4.104, 19.54]]}, "run_times": ["melt and quench of 2 cells with the learned potential PET-MAD, 64 runs (166 atoms): 2,301 to 6,951 s each on 4 vCPUs (AMD EPYC, Intel Xeon).", "r²SCAN relaxation in VASP, 128 runs (166 atoms): 1,410 to 22,341 s each on 16 vCPUs (AMD EPYC, Intel Xeon).", "HSE06 single point in VASP, 4 runs (166 atoms): 1,555 to 2,785 s each on 16 vCPUs (AMD EPYC, Intel Xeon)."]}